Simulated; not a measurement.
{"formula": "Cs3GeSe3", "space_group": "C2/c", "property": "effective masses", "method": {"name": "r²SCAN+rVV10 without spin–orbit coupling or phonons, as the bare bands' conductivity masses, averaged over each edge's carriers at 300 K", "program": "The DFT code and BoltzTraP2 26.3.1", "known_error": "In our tests against HSE06 with spin–orbit coupling, r²SCAN's mean masses were 8% off for the electrons of 12 semiconductors and 13% off for the holes of nine, which were mostly too light."}, "notes": ["A carrier's mass is the harmonic mean over directions.", "The distance to the next band is the least at one k-point, among the states within 0.1 eV of the edge.", "Coordinates of k are in the reciprocal axes of the conventional cell.", "The remaining notes are on the crystal's structure and ground state.", "The gap in r²SCAN+rVV10 is typically 20 to 30% too narrow, by our tests."], "values": {"electron_mass_mₑ": 0.87, "electron_masses_by_direction_mₑ": {"at 10° from the normal to the bc plane": 0.59, "along b": 1.0, "at 10° from c": 1.3}, "electron_density_of_states_mass_mₑ": 1.3, "effective_density_of_conduction_states_at_300_K_per_cm3": 3.8e+19, "conduction_bottom_at": "near k = (1, 0, −0.33)", "distance_to_the_next_conduction_band_eV": 0.0, "hole_mass_mₑ": 1.9, "hole_masses_by_direction_mₑ": {"along a": 1.2, "along b": 2.2, "normal to the ab plane": 3.2}, "hole_density_of_states_mass_mₑ": 2.4, "effective_density_of_valence_states_at_300_K_per_cm3": 9.4e+19, "valence_top_at": "near k = (0.86, 0, 0.33)", "distance_to_the_next_valence_band_eV": 0.0}, "structure": {"cell": {"a": 16.25, "b": 13.386, "c": 9.551, "beta": 96.98}, "sites": [["Cs", "4e", 0, 0.0785, 0.25], ["Cs", "4e", 0, 0.4013, 0.25], ["Cs", "8f", 0.0951, 0.3096, 0.6254], ["Cs", "8f", 0.2144, 0.0306, 0.678], ["Ge", "8f", 0.1785, 0.2581, 0.0412], ["Se", "8f", 0.0866, 0.1392, 0.9255], ["Se", "8f", 0.1256, 0.421, 0.9801], ["Se", "8f", 0.1849, 0.2325, 0.2897]], "relaxed_in": "r²SCAN+rVV10", "starting_structure": "a measured one from the Crystallography Open Database"}, "ground_state": {"method": "r²SCAN+rVV10", "program": "dft", "energy_above_hull_meV_per_atom": 0, "magnetic_order": "none"}, "run_times": {"this_property": ["r²SCAN+rVV10 single point with band energies, 7 runs (28 atoms, 12 k-points): from 10 s (bands at 2 k-points) to 2.4 min (bands at 320 k-points) on 16 vCPUs (AMD EPYC), summing to 8.4 min.", "BoltzTraP2, band interpolation and Boltzmann transport (28 atoms, 10 bands, 429 irreducible k-points): 11 s on 4 vCPUs (AMD EPYC).", "Together these used 2.3 vCPU-hours."]}}